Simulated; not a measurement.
{"formula": "BiZnO3", "space_group": "R3", "property": "Bader charges", "method": {"name": "r²SCAN, with Bader's analysis of the density", "program": "our DFT code", "known_error": "In our tests on over 100 crystals, our DFT code's and VASP's mean charges of an element differed by 0.01 e in the median, and by about 0.3 e at most, in perchlorates, where our DFT code's match a calculation with all the electrons."}, "notes": ["Sites are numbered by element in the order of the structure's list, and are given only where an element's atoms differ by 0.05 e or more.", "A Bader charge is not an oxidation state: in a salt it's usually smaller, and in an alloy it also counts how the atoms share the space.", "Our own script averages the atoms' charges, and gives any maximum of the density on a bond between two like atoms of a non-metal or metalloid to those atoms.", "The values leave out spin–orbit coupling.", "The remaining notes are on the crystal's structure and ground state.", "The gap of an oxide of Zn, Cd, In or tetravalent Sn in r²SCAN is often half the real one."], "caution": "The crystal's structure or ground state is in some doubt; see the notes after the results.", "values": {"mean_charges_e": {"Bi": 2.22, "Zn": 1.38, "O": -1.2}, "charges_of_unlike_sites_e": {"Bi1": 1.94, "Bi2": 2.5}, "mean_basin_volumes_Å3": {"Bi": 15.2, "Zn": 9.6, "O": 12.9}}, "structure": {"cell": {"a": 5.568, "c": 14.167}, "sites": [["Bi", "3a", 0, 0, 0], ["Bi", "3a", 0, 0, 0.2759], ["Zn", "3a", 0, 0, 0.4895], ["Zn", "3a", 0, 0, 0.771], ["O", "9b", 0.0138, 0.3126, 0.8756], ["O", "9b", 0.0292, 0.6181, 0.0458]], "relaxed_in": "r²SCAN", "starting_structure": "a calculated one from the Alexandria database"}, "ground_state": {"method": "r²SCAN", "program": "our DFT code", "energy_above_hull_meV_per_atom": 116, "magnetic_order": "none"}, "notes_on_the_results": {"notes": ["The remaining notes are on the crystal's structure and ground state.", "Another structure of this formula, one from the Materials Project in space group P2_1/c, lies 21 meV per atom below the crystal."]}, "run_times": {"this_property": ["Our DFT code, r²SCAN single point with Bader charges (10 atoms, 7×7×7 k-mesh): 11 s on 4 vCPUs (AMD EPYC)."]}}